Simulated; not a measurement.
{"formula": "InAl4Sb5", "space_group": "Imm2", "property": "point defect", "of": {"defect": "Mg on Al's site", "site": ["Al", "4d", 0, 0.2021, 0.0005]}, "method": {"name": "HSE06 supercell at one k-point, with the atoms held where r²SCAN+rVV10 left them after a search in PBEsol, and corrected for its size", "program": "VASP 6.6.1, with our DFT code for the band gap and the permittivities, and pydefect 0.10.1 for the correction", "known_error": "Only two deep acceptors' levels were checked, which were 0.06 and 0.13 eV deeper than measured."}, "notes": ["Only the nearest neighbours are listed, so longer bonds may be left out.", "A shallow level's depth isn't the hybrid's own, since the model takes its mass and permittivity from the study in r²SCAN.", "The remaining notes are on the crystal's structure and ground state.", "The gap in r²SCAN+rVV10 is typically 20 to 30% too narrow, by our tests.", "With spin–orbit coupling a gap in r²SCAN+rVV10 is usually too narrow, so it needn't be nearer the real one than the gap without."], "caution": "Some of these results are doubtful; see the notes after them.", "structure": {"cell": {"a": 4.401, "b": 22.021, "c": 6.23}, "sites": [["In", "2a", 0, 0, 0], ["Al", "4d", 0, 0.2021, 0.0005], ["Al", "4d", 0, 0.3975, 0.9989], ["Sb", "2b", 0, 0.5, 0.2244], ["Sb", "4d", 0, 0.1053, 0.2564], ["Sb", "4d", 0, 0.3, 0.2548]], "relaxed_in": "r²SCAN+rVV10", "starting_structure": "a calculated one, made by putting other elements into a structure from the Materials Project or the Crystallography Open Database and relaxing it with the learned potential PET-OMat"}, "values": {"host_band_gap_eV": 1.6, "stable_charges": [0, -1], "transition_levels": [{"charges": "0/-1", "above_valence_band_eV": 0.03, "below_conduction_band_eV": 1.57, "kind": "shallow acceptor"}]}, "ground_state": {"method": "r²SCAN+rVV10", "program": "our DFT code", "energy_above_hull_meV_per_atom": 3, "magnetic_order": "none"}, "notes_on_the_results": {"notes": ["Charges from +1 to −1 were calculated, in a supercell of 50 atoms whose images lie 10.8 Å apart. There, at one mean-value k-point, away from Γ, VASP relaxed seven defect structures with PBEsol, and then, with r²SCAN+rVV10, the best at each charge that the defect held. A relaxation stops, often at its first step in the second functional, once it is predicted to gain under 4 meV more in the first or 8 meV in the second, and that gain is counted. One that runs out of steps may have up to 50 meV left. The size correction (after Kumagai and Oba) uses a static permittivity of 12.3. Of two sites it is on the one that is lowest at a charge of −1, by 0.02 eV in PBEsol. Its other charges were started only there, and on another site its levels may differ.", "VASP then ran HSE06 on two of the defect's structures and on the perfect cell, with the atoms held. Those are the states that were stable in r²SCAN or might become so, and the hybrid hasn't tested any other charge. The valence-band top is the perfect cell's highest level, moved by r²SCAN's step from its k-point to the true top, and the gap of 1.6 eV is HSE06's by our DFT code. These values leave out spin–orbit coupling, which narrows the ground state's gap by 0.18 eV.", "As the Fermi level rises through the gap, the defect's charge goes from 0 to −1. (0/−1) is shallow: no deeper state of its hole was found, and a hydrogen-like model with a calculated band mass of 0.37 free-electron masses binds it by roughly 0.033 eV. No positive state was found to be stable in the gap.", "Counting from the valence-band top, the study from r²SCAN+rVV10's energies, in the same gap, has (0/−1) shallow, about 0.033 eV from the valence-band top by a hydrogen-like model.", "At a charge of −1, it has 4 Sb at 2.76 Å, where Al had 4 Sb at 2.68 Å.", "In HSE06 some of the charge is in a band at a charge of 0, so that state is left out.", "These further numbers aren't settled. A state at a charge of 0 isn't counted, since some of the charge is in a band. If it is counted, then by HSE06's own states, at 0 and −1, (0/−1) lies 0.02 eV inside the valence band. The energy of so spread a hole depends on the cell. At its one k-point, the perfect crystal's highest filled level lies 0.33 eV below the valence-band top, and the hole gains up to 0.09 eV by exchange with itself."]}, "run_times": {"this_property": ["Our DFT code, r²SCAN single point, 2 runs (10 atoms): 10 s (25 k-points) and 25 s (120 k-points) on 4 vCPUs (Intel Xeon).", "Our DFT code, r²SCAN single point with band energies, 5 runs (10 atoms): from 6 s (25 k-points, bands at 7 k-points) to 62 s (25 k-points, bands at 63 k-points) on 4 vCPUs, summing to 1.8 min.", "Our DFT code, HSE06 single point with band energies (10 atoms, 64 k-points, bands at 3 k-points): 3.0 min on 16 vCPUs (AMD EPYC).", "Our DFT code, r²SCAN DFPT Γ-point phonons, permittivity and Born charges with their ground state (10 atoms, 80 k-points, 280-point k-mesh for the density and further k-points of its own for the field's response): 2.2 min on 16 vCPUs (AMD EPYC).", "pydefect, finite-size charge corrections, 7 runs: 2 to 3 s each on 4 vCPUs, summing to 17 s.", "Its runs, timed or not, include those on the perfect crystal, and the semilocal search for the defect's structures."]}}